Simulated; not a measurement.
{"material": "amorphous Sr₀.₆B₀.₄O₀.₇₃N₀.₃₁ on GaSb", "family": "amorphous insulators on silicon, germanium and other cubic channels", "design": {"channel": "GaSb", "host": "Sr", "guest": "B", "share": 0.4, "nitrogen": 0.3}, "what": "band alignment of amorphous Sr₀.₆B₀.₄O₀.₇₃N₀.₃₁ and GaSb(001), as the mean of 10 stacks", "method": "A stack is periodic, with two abrupt interfaces on GaSb(001), and has no native oxide, interlayer, hydrogen or fixed charge. Both of the channel's faces end in Ga. The insulator has just enough extra anions to take the electrons of the faces' cut bonds. The insulator was melted and quenched between the faces by the learned potential PET-MAD, with every mass set to 25 u, under restraints that keep the channel whole, its back bonds free of anions, the anions apart and the film unpolarised. Then r²SCAN relaxed it for up to about eight steps at one k-point, with the channel's inner planes held, and lined up the two sides by the potentials at their atoms. The insulator's edges are medians over 6 cells of the glass alone, which PET-MAD quenched and r²SCAN relaxed. They are from PBE0 with 1/ε∞ of exact exchange, in one snapshot of PET-MAD's zero-point and 300 K vibrations. The channel's edges are HSE06's at r²SCAN's lattice, with the valence edge raised as spin–orbit coupling raises r²SCAN's. The code is our DFT code, but for the channel's lattice and spin–orbit shift and the glass's ε∞, which are VASP's. The optical permittivity is from r²SCAN in VASP.", "check_against_measurements": {"summary": "This method failed its check, against internal photoemission from one group on 12 channels and photoemission from seven groups on silicon. Between channels, a change in the insulator's conduction edge over the channel's valence edge was 0.68 eV off (root mean square), where 0.5 was allowed and predicting no change gives 0.70. A change of insulator was 0.69 eV off for electrons, against 0.64, and 0.87 for holes, against 0.92. Without silica, both were about twice as far off as predicting no change. Against internal photoemission, the conduction edges of insulators other than silica lay 0.5 eV too low on silicon, on average, and 0.5 eV too high on germanium. Barriers for holes were 0.7 eV too high on average, and Al₂O₃'s and HfO₂'s on silicon 0.9 to 2.3 eV too high. Nine of the alloy channels weren't compared, SiGe among them. The channel's gap, which the barrier for electrons subtracts, is unchecked, as are the density, the permittivity and the bonds.", "properties": {}}, "caveats": ["The potential feels no long-range field, and it sets where the ions near the interface end up, and so the interface's dipole. Melting eight pairs again in r²SCAN moved their mean barriers by up to 0.7 eV, and the standard errors leave that out.", "A stack has a gap if r²SCAN gives it over 0.3 eV at its one k-point. The others are averaged in, and the mean is unsound if they are the majority.", "By our own rule, a cell is partly crystallised if its cations' strongest Bragg peak is over half a perfect crystal's. Glassy ones have 0.15 to 0.4 of it, and some lie between.", "The hybrid's gaps of these glasses can miss those of real films by about 2 eV either way. Silica's is 9.9 eV against a measured 8.9 (Afanas'ev and Stesmans, 2000)."], "percent_of_stacks_with_a_gap": 80.0, "channel_gap_ev": 0.516, "values": {"electron_barrier_ev": 1.733, "hole_barrier_ev": 2.643, "insulator_gap_ev": 4.892, "density_g_cm3": 3.552, "optical_permittivity": 3.006}, "standard_errors_of_sampling": {"electron_barrier_ev": 0.114, "hole_barrier_ev": 0.229, "insulator_gap_ev": 0.188, "density_g_cm3": 0.043, "optical_permittivity": 0.042}, "standard_deviation_between_stacks_ev": 0.269, "with_the_glass_edges_from": {"r2scan": {"electron_barrier_ev": 0.999, "hole_barrier_ev": 1.308}, "hse06": {"electron_barrier_ev": 1.251, "hole_barrier_ev": 1.885}, "dielectric_dependent_pbe0_at_rest": {"electron_barrier_ev": 1.809, "hole_barrier_ev": 2.691}}, "partly_crystallised_but_counted_with_the_rest": {"stacks": "0 of 10", "cells_of_the_glass": "0 of 6"}, "definitions": "The barrier for holes is the channel's valence edge less the insulator's, and that for electrons is the insulator's conduction edge less the channel's. By our own rule, the glass's valence edge passes over one filled level for every 20 anions, which in oxides usually puts it 0.2 to 0.7 eV under the highest, and with nitrogen can put it further. Its conduction edge passes over up to as many empty levels that are spread over fewer than ten atoms.", "run_times": ["r²SCAN and HSE06 on the channel's crystal in our DFT code (8 atoms): 64 s on 16 vCPUs (AMD EPYC).", "melt, quench and vibrations of the glass with PET-MAD, 6 runs (117 atoms): 957 to 3,078 s each on 4 vCPUs (AMD EPYC, Intel Xeon).", "r²SCAN relaxation of the glass in our DFT code, 6 runs (117 atoms): 251 to 1,300 s each on 16 vCPUs (AMD EPYC, Intel Xeon).", "levels of the glass in our DFT code, once with HSE06 and twice with dielectric-dependent PBE0, 6 runs (117 atoms): 230 to 487 s each on 16 vCPUs (AMD EPYC, Intel Xeon).", "melt and quench of the insulator on the channel with PET-MAD, 10 runs (272 atoms): 615 to 1,948 s each on 16 vCPUs (AMD EPYC, Intel Xeon).", "r²SCAN relaxation of the stack in our DFT code, 10 runs (272 atoms): 519 to 1,166 s each on 16 vCPUs (AMD EPYC, Intel Xeon)."]}